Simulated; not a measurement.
{"step": "CH2NHC* → CH2NC* + H*", "face": "δ-Ni₂Si(100)", "about": "Part of a network of reactions for the thermal atomic layer deposition of Ni2Si on itself. The slab was cut from the crystal at rev-vdW-DF2's lattice (a = 5.016, b = 3.715, c = 7.040 Å), and is 6.9 Å thick, with its lowest 44% of atoms held and Ni outermost. In rev-vdW-DF2 it had the lowest surface energy, by only 1 to 3%, of 57 endings of 9 low-index faces that aren't polar, each in its smallest cell, at chemical potentials midway between those of the film's equilibria with its two neighbouring solids. In rev-vdW-DF2's tests of this slab with Cl, CO and an adatom, a finer k-mesh than the energies' moved an energy of adsorption by up to 0.007 eV (0.5%), a wider cell (where the site was the same) by 0.009 eV (0.7%), and more held layers by 0.07 eV (5.0%), where the percentages are of those energies' mean size. The film is taken to be this form of the crystal, though it may grow in another, or be amorphous.", "method": "Plane-wave PAW DFT in our DFT code. rev-vdW-DF2 made the structures and vibrations, from starts that learned potentials proposed, and r²SCAN+rVV10, optB88-vdW and RPBE are single points on those structures. optB88-vdW is close kin to rev-vdW-DF2, so their agreement shows little, and RPBE has no dispersion, so it binds large fragments too weakly. A star marks what is adsorbed. Each fragment is alone in its cell on a clean face, where a film that grows is crowded and rough. Energies are electronic, with no zero-point energy unless they say so. The slab is Ni48Si24, with its lowest 32 atoms held, in a cell of 1.05 nm² by 22.5 Å, with a dipole correction. Its k-mesh is 2×2 shifted for structures and 3×3 for energies, which are extrapolated from a Gaussian smearing of 0.2 eV. Each energy had a search for lower electronic states. rev-vdW-DF2's also tested for a magnet, and the other methods have spin only where it found one. Wavenumbers are with the slab held still, so by the reduced mass the stretch of a bond to one of its atoms is too low, by up to about half where that atom is much the lighter. Reactants and products are each at their lowest found, and apart, from runs that aren't among those timed here. Atoms count as bonded within 1.22 times the sum of their covalent radii plus 0.1 Å, and hollows of different stacking aren't told apart.", "search": "The learned potential PET-MAD began 18 scans and 40 guesses with the bonds half made, and refined the lowest, which it also tried at 24 other places. Another learned potential climbed from 32 copies of the lowest tops. DFT tried 2 of the lowest paths, and a lower one may exist. Moves between sites and conformers are taken to be faster than the step. One calculator jumped between all these structures, which is the likely cause of any warning on its trajectory's energy.", "known_errors": ["Against 15 barriers of small molecules on Ru, Rh, Ir and NiAl, derived from measurements (three are those of functionals that match molecular beams, one of them RPBE), the mean absolute error was 0.41 eV (46% of the mean size) in rev-vdW-DF2, 0.50 (55%) in r²SCAN+rVV10, 0.35 (39%) in optB88-vdW and 0.16 (18%) in RPBE. On average rev-vdW-DF2 put the 7 from the gas 0.56 eV (77%) too low, the 5 splittings on the surface 0.29 eV (31%) too low and the 3 recombinations 0.28 eV (22%) too high. In rev-vdW-DF2, 29 differences between them of over 0.2 eV (0.87 on average) were 58% off, and 86% had the right sign. So rev-vdW-DF2 missed our pass mark (0.2 eV and 25%, with differences under 50% off and 85% right in sign). RPBE met it. Trends between faces are barely tested. No measured case had a halogen, a precursor or a large ligand, or was on Mo or a silicide.", "A random 162 steps were searched again on PET-MAD alone, about three times as hard and from another seed. In rev-vdW-DF2 its top was over 0.1 eV lower (about 14% of a typical barrier) in 24, and that much higher in 11. Only 10 of the lower ones were converged saddles that lead to the products, and those were at most 0.5 eV lower.", "As a test of the program alone, VASP made r²SCAN+rVV10 single points on the same structures for 1099 steps of smaller fragments without spin. Its barriers differed from our DFT code's by a mean 0.004 eV (0.6% of their mean size), and by at most 0.03."], "outcome": "The top is a saddle that was converged on DFT's forces, with a negative curvature along its mode. DFT relaxations from its two sides gave the structures before and after it. Those could stop at 0.05 eV/Å, so either may be a shelf and no true minimum.", "top_above_the_reactants_eV": {"rev-vdW-DF2": 0.91, "r²SCAN+rVV10": 1.1, "optB88-vdW": 0.89, "RPBE": 0.82, "range": "0.28 eV, 30% of their mean size (0.21 eV without RPBE)"}, "reaction_energy_eV": {"rev-vdW-DF2": -0.25, "r²SCAN+rVV10": -0.19, "optB88-vdW": -0.36, "RPBE": -0.52, "range": "0.33 eV, 100% of their mean size (0.17 eV without RPBE)", "signs": "agree"}, "rates": {"about": "By transition-state theory, at kT/h over the highest in free energy of the top and the two sides, with no tunnelling, diffusion or count of equivalent paths. Where two fragments meet, a constant is per site, and is to be multiplied by both coverages. The adsorbate's atoms vibrate harmonically on a rigid slab, with imaginary modes and those under 50 cm⁻¹ raised to that, which understates the entropy of what is loosely bound.", "°C": [200, 300, 400], "forward": {"rev-vdW-DF2_zero_point_change_to_the_top_eV": -0.22, "rev-vdW-DF2_prefactor_over_the_top_at_300_°C_per_s": "1.9e+13", "log10_rate_constant_per_s": {"rev-vdW-DF2": [5.8, 7.2, 8.2], "r²SCAN+rVV10": [3.9, 5.6, 6.8], "optB88-vdW": [6.0, 7.4, 8.3], "RPBE": [6.8, 8.0, 8.9], "range": [2.9, 2.4, 2.1], "range_without_RPBE": [2.1, 1.8, 1.5]}}, "backward": {"rev-vdW-DF2_zero_point_change_to_the_top_eV": -0.05, "rev-vdW-DF2_prefactor_over_the_top_at_300_°C_per_s": "1.4e+12", "log10_rate_constant_per_s": {"rev-vdW-DF2": [0.2, 2.3, 3.8], "r²SCAN+rVV10": [-1.1, 1.2, 2.9], "optB88-vdW": [-0.7, 1.5, 3.1], "RPBE": [-1.7, 0.7, 2.4], "range": [1.9, 1.6, 1.4], "range_without_RPBE": [1.3, 1.1, 0.9]}}}, "in_rev-vdW-DF2": {"apart": {"CH2NHC*": "C to 3 Ni and 1 Si; N to 1 Ni; C to 1 Si", "CH2NC*": "C to 1 Ni (×2)", "H*": "H to 2 Ni"}, "along_the_path": {"before": {"eV_against_the_top_on_the_structures_mesh": -0.81, "parting_N2–H3_Å": 1.03, "bonded": "C to 2 Ni and 1 Si; C to 1 Ni"}, "top": {"eV_against_the_top_on_the_structures_mesh": 0.0, "parting_N2–H3_Å": 1.48, "bonded": "C to 2 Ni and 1 Si; H to 1 Ni; C to 1 Ni"}, "after": {"eV_against_the_top_on_the_structures_mesh": -0.88, "parting_N2–H3_Å": 2.93, "bonded": "C to 2 Ni; N to 1 Ni; H to 2 Ni; C to 1 Ni"}}, "at_the_top": {"bonds_to_the_slab_Å": {"C1–Ni(s)": [1.89, 1.89], "C1–Si(s)": [2.32], "H3–Ni(s)": [1.64], "C4–Ni(s)": [2.0]}, "own_bonds_Å": {"C1–N2": 1.28, "N2–C4": 1.42, "C4–H5": 1.09, "C4–H6": 1.1}, "bader_charge_e": -0.58, "bader_charges_e": {"C1": 0.19, "N2": -1.15, "H3": 0.08, "C4": 0.21, "H5": 0.04, "H6": 0.04}, "work_function_eV": {"clean": 4.95, "with_it": 4.93}, "d_band_centre_of_the_bonded_atoms_when_clean_eV": -1.48, "largest_move_of_a_slab_atom_Å": 0.52, "wavenumbers_cm-1": "1002i 141 208 292 376 394 450 549 639 846 898 925 1040 1130 1396 1452 2973 3063", "structure_Å": "C1 0.00 0.00 0.98; N2 0.84 -0.80 1.53; H3 2.14 -0.79 0.82; C4 0.64 -2.17 1.83; H5 -0.38 -2.39 2.18; H6 1.42 -2.56 2.50; Si(s) 0.64 -0.71 -1.13; Ni(s) 0.10 1.39 -0.31; Ni(s) -1.63 -0.32 0.07; Ni(s) 2.84 -1.15 -0.62; Ni(s) 1.07 -3.00 0.07"}}, "run_times": ["a search for a fragment's poses with the learned potential PET-MAD (78 atoms): 361 s on 16 vCPUs (Intel Xeon).", "a search for a step's saddles with the learned potential PET-MAD (78 atoms): 436 s on 16 vCPUs (AMD EPYC).", "rev-vdW-DF2 search for a saddle and its ends in our DFT code, with the learned potential PET-MAD choosing the steps (78 atoms): 682 s on 16 vCPUs (Intel Xeon).", "rev-vdW-DF2 relaxation of a slab in our DFT code (72 atoms): 23 s on 16 vCPUs (AMD EPYC).", "rev-vdW-DF2 single point on a slab in our DFT code, with a search for lower electronic states, 3 runs (72 to 78 atoms): 21 to 314 s each on 16 vCPUs (AMD EPYC).", "r²SCAN+rVV10 single point on a slab in our DFT code, with a search for lower electronic states, 2 runs (72 to 78 atoms): 89 to 141 s each on 16 vCPUs (AMD EPYC).", "optB88-vdW single point on a slab in our DFT code, with a search for lower electronic states, 2 runs (72 to 78 atoms): 32 to 52 s each on 16 vCPUs (AMD EPYC).", "RPBE single point on a slab in our DFT code, with a search for lower electronic states, 2 runs (72 to 78 atoms): 26 to 72 s each on 16 vCPUs (AMD EPYC, Intel Xeon).", "searches for saddles and their ends with a learned potential, and not DFT (78 atoms): 8 s on one shared H100.", "rev-vdW-DF2 force constants of an adsorbate by finite differences in our DFT code (78 atoms): 522 s on 16 vCPUs (AMD EPYC)."]}